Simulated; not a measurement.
{"subject": "InP with Se on 6.25% of the P sites (1.2×10²¹ cm⁻³)", "series": ["Dopants on 6.25% of the P sites of InP (1.2×10²¹ cm⁻³)", "Se on P in InP"], "host": {"name": "InP", "space_group": "F-43m", "conventional_vectors_ang": {"a": [5.886, 0.0, 0.0], "b": [0.0, 5.886, 0.0], "c": [0.0, 0.0, 5.886]}, "about": "Its lattice was relaxed beforehand in our DFT code, with r²SCAN+rVV10.", "conduction_edge_at": "Γ", "valence_edge_at": "Γ"}, "cell": {"about": "One neutral dopant in a periodic cell with the undoped lattice, so the dopants form an ordered array, all of them substitutional, with no pairs, clusters or compensating defects. It doesn't show whether so much can be dissolved, or how much of it would be active in a real sample. In particular, one neutral dopant can't form a negative DX centre by taking another's electron.", "formula": "In16P15Se", "nearest_dopants_apart_ang": 10.2, "vectors_ang": [[-5.886, 5.886, 5.886], [5.886, -5.886, 5.886], [5.886, 5.886, -5.886]]}, "structure": {"method": "r²SCAN in VASP 6.6.1 (our patched build), on a k-mesh of 3×3×3, through Γ, with our own optimiser. PBEsol first relaxed 6 starts with no symmetry in a cell of 64 atoms: the dopant on its site, with its neighbours moved out or in, with a bond broken in either of two ways, and shaken. r²SCAN then relaxed the lowest few there, each with the symmetry that it nearly had, and the best once more with no symmetry and a bond stretched. The lowest, and up to three others that might be lower at this concentration, were then relaxed in this cell. A form with less symmetry is taken only if it's lower by about 0.03 eV. In r²SCAN, a dopant whose valence differs from the replaced atom's began with a moment, and unless one is given lost it, or was lower without it. A hybrid's own relaxation, which wasn't run, might trap a carrier that this leaves free.", "site": "P site, beside 4 In", "point_group": "-43m", "keeps_the_site's_symmetry": true, "dopant's_move_ang": 0.0, "bonds_ang": ["In 2.705", "In 2.705", "In 2.705", "In 2.705"], "the_replaced_atom's_bonds_ang": ["In 2.549", "In 2.549", "In 2.549", "In 2.549"], "atoms_near_the_dopant_ang": ["Se 0.000 0.000 0.000", "In -1.562 1.562 1.562", "In -1.562 -1.562 -1.562", "In 1.562 -1.562 1.562", "In 1.562 1.562 -1.562", "P -0.017 -2.955 2.955", "P -0.017 2.955 -2.955", "P -2.955 -0.017 2.955", "P 2.955 2.955 0.017", "P 2.955 0.017 2.955", "P -2.955 2.955 -0.017", "P 0.017 2.955 2.955", "P 0.017 -2.955 -2.955", "P 2.955 -0.017 -2.955", "P 2.955 -2.955 -0.017", "P -2.955 0.017 -2.955", "P -2.955 -2.955 0.017"]}, "lattice_strain": {"method": "r²SCAN in VASP 6.6.1 (our patched build): the doped cell's stress, less the undoped cell's and corrected for the plane waves' cutoff and the forces left on its atoms, over the host's stiffness. This is the strain that would free the cell, to first order, averaged over the dopant's orientations. It includes the free carriers' own effect. The bands below are at the undoped lattice, and the gap's further change is the undoped host's under this strain, in r²SCAN.", "known_error": "Against measured lattices, for 17 dopants in Si, Ge, diamond, GaAs, GaSb and two oxides, the median error in the strain over the dopants' density was 0.25 Å³, or 9%, with every sign right, which passed our check. In those oxides, Nb's in SrTiO₃ was 1% too large, and Sn's in In₂O₃ 37% too small. It has no layered host. ", "mean_linear_strain_percent": 0.587, "linear_strain_over_the_dopants'_density_ang3": 4.79, "gap's_further_change_eV": -0.103}, "bands": {"method": "Each method is a self-consistent run in VASP 6.6.1 (our patched build) on the structure above, with a Gaussian smearing of 0.08 eV and no spin–orbit coupling. Our own script unfolds its orbitals by projecting them on the host's Bloch states. A doped cell's band edge is where most of the weight of the host's edge state has gone, so the dopant's own states may lie in the gap beyond it. Where the dopant splits degenerate states, an edge or valley is the mean of those that fold onto one k-point of the cell. Changes are from the same cell with no dopant, and an edge's own shift is against the mean potential at the cores of the host's atoms beyond the dopant's neighbours. A share on an atom is that of the weight within all the atoms' spheres. Carriers count as free where over half of their orbital (or 35%, if that gives a whole number of them) lies on the host's few states nearest the edge, or nearly all on its nearest dozen, and the edge itself holds some. Two filled orbitals that share one such state evenly count as one. The plane waves reach 330 eV, with the PAW files In_d_GW, P_GW and Se_GW. The undoped host's Fermi surface for that many carriers comes from fine k-meshes of its primitive cell, in the same method, at 0 K, and gives the rigid bands' values. The unfolded band's shift and slope at 4 pairs of k-points then give the values with the dopant, and those with the same carriers in a uniform background in its place. Those points lie away from the array's Bragg planes, on HSE06's surface for the nearest of 0.5, 1, 2 or 3 carriers in the cell. An ordered array also slows an orbital just by mixing in the host's states that it folds nearby, as a random alloy wouldn't. So the slope is divided by that which the same mixture of up to 14 of the nearest would have in the rigid bands. The Fermi level and the edges keep the array's repulsion between those states, except among nearly level ones, whose mean is taken. The optical mass is ne²/ε₀ωp², with ωp unscreened, so a measured plasma edge lies lower by about √ε∞. It has no enhancement by phonons. None of these functionals has the carriers' dynamical screening, which narrows a real doped crystal's gap, and only the hybrid has part of their exchange. The absorption edge is the lowest vertical transition that the carriers don't block, whether or not it's allowed, with no excitons or band tails. The band that holds no carriers is taken to shift as its edge does. The array folds host states near the conduction edge onto each other, and the dopant's self-consistent potential mixes them. The scattering potential is the root-mean-square matrix element between those that first become nearly level, about 0.81 eV from the edge and 1.07 Å⁻¹ apart, times the cell's volume. Where a second band is nearly level at the same wavevector, the mean includes the element with it too, which may be zero by symmetry. In the Born approximation the rate of scattering between them goes as its square. It isn't a mobility, and says nothing of scattering between other states. It's left out where the dopant mixes them strongly with further levels.", "known_error": "The masses missed our check against measured plasma energies: for 10 pairs of host and dopant, HSE06's median error was 32%, and the meta-GGAs' 19 to 34%. In HSE06, Mo in In₂O₃ got no mass, and counts as a miss. P in Ge was within 1%, Sn in In₂O₃ about 10% too light, C in GaAs 45% too heavy, and Nb in SrTiO₃ 65% too light. Two labs' masses for Al in ZnO themselves differ by a factor of 1.8. The rise of the absorption edge, or of the Fermi level over the valence edge, missed our check: for 10 donors in oxides and GaN, HSE06's was always above the measured one, by a median of 0.24 eV, or 82%, and the meta-GGAs' by 0.23 to 0.29 eV. It had the right order in 39 of the 41 pairs of one lab's samples that differ by over 0.05 eV. The gap's narrowing by carriers missed our check: for Si in β-Ga₂O₃ and Zn in GaAs, HSE06 gave only about 12% of that inferred from measurements, and the meta-GGAs about 5%. In our tests on F in ZnO and Al in Si, a cutoff of 620 eV with finer grids moved the meta-GGAs' change of gap, Fermi level and mass by at most 1%. For Al in 54 atoms of Si, a finer k-mesh moved HSE06's by 3%, 1% and under 1%. The array's shape matters. For 147 dopants in two shapes of cell, scaled to one concentration, r²SCAN's change of gap differed by a median of 0.012 eV (28% of it), and for one in ten by over 0.04 eV, or more than its own size. Between two shapes of cell, for 120 donors and acceptors in r²SCAN, the dopant's effect on the Fermi level differed by a median of 0.006 eV (2% of its depth), and for one in ten by over 0.04 eV (9%). Its effect on the mass differed by under 4% of the mass for nine in ten. ", "HSE06, a screened hybrid": {"k_mesh": "2×2×2, shifted off Γ", "spin": "It was run without spin.", "outcome": "Each dopant gives 1 free electron to the host's conduction band, or 1.2×10²¹ cm⁻³.", "undoped_gap_eV": 1.389, "gap_change_eV": -0.06, "conduction_edge": {"shift_eV": -0.16, "weight_kept_percent": 98, "on_the_dopant_percent": 2.8}, "valence_edge": {"shift_eV": -0.1, "weight_kept_percent": 98, "on_the_dopant_percent": 3.3}, "free_electrons": {"with_the_dopant": {"fermi_level_above_the_conduction_edge_eV": 1.1, "fermi_level_above_the_valence_edge_eV": 2.428, "absorption_edge's_rise_eV": 1.135, "optical_mass_in_electron_masses": 0.289, "unscreened_plasma_energy_eV": 2.42}, "undoped_in_a_uniform_background": {"gap_change_eV": -0.054, "fermi_level_above_the_conduction_edge_eV": 1.104, "absorption_edge's_rise_eV": 1.145, "optical_mass_in_electron_masses": 0.289, "unscreened_plasma_energy_eV": 2.42}, "undoped_with_rigid_bands": {"fermi_level_above_the_conduction_edge_eV": 1.088, "absorption_edge's_rise_eV": 1.184, "optical_mass_in_electron_masses": 0.292, "unscreened_plasma_energy_eV": 2.41, "states_at_the_fermi_level_per_eV_cm3": 7.3e+21}}, "band_at_the_fermi_surface": {"slope_over_the_undoped_band's": 1.01, "at_each_pair_of_k_points": [1.14, 0.99, 0.99, 0.99], "with_only_the_seven_nearest_put_down_to_the_array": 0.98, "with_the_array's_own_slowing": 0.9, "weight_kept_percent": 86, "on_the_dopant_percent": 4.9, "mostly_in_its_shell": "s", "on_the_replaced_atom_when_undoped_percent": 2.7}, "scattering_potential_for_electrons_eV_ang3": 47.0}, "r²SCAN, a meta-GGA": {"k_mesh": "6×6×6, shifted off Γ", "spin": "It was run without spin.", "outcome": "Each dopant gives 1 free electron to the host's conduction band, or 1.2×10²¹ cm⁻³.", "gap_change_eV": -0.032, "conduction_edge": {"shift_eV": -0.142, "weight_kept_percent": 99, "on_the_dopant_percent": 2.5}, "valence_edge": {"shift_eV": -0.11, "weight_kept_percent": 98, "on_the_dopant_percent": 3.1}, "free_electrons": {"with_the_dopant": {"fermi_level_above_the_conduction_edge_eV": 1.035, "fermi_level_above_the_valence_edge_eV": 2.079, "absorption_edge's_rise_eV": 1.089, "optical_mass_in_electron_masses": 0.299, "unscreened_plasma_energy_eV": 2.38}, "undoped_in_a_uniform_background": {"gap_change_eV": -0.018, "fermi_level_above_the_conduction_edge_eV": 1.031, "absorption_edge's_rise_eV": 1.099, "optical_mass_in_electron_masses": 0.298, "unscreened_plasma_energy_eV": 2.38}, "undoped_with_rigid_bands": {"fermi_level_above_the_conduction_edge_eV": 1.031, "absorption_edge's_rise_eV": 1.117, "optical_mass_in_electron_masses": 0.299, "unscreened_plasma_energy_eV": 2.38, "states_at_the_fermi_level_per_eV_cm3": 7.6e+21}, "rigid_bands'_change_with_spin_orbit_coupling": {"fermi_level's_depth_eV": -0.002, "optical_mass_percent": 0}}, "band_at_the_fermi_surface": {"slope_over_the_undoped_band's": 1.0, "at_each_pair_of_k_points": [1.11, 0.99, 0.99, 0.99], "with_only_the_seven_nearest_put_down_to_the_array": 0.98, "with_the_array's_own_slowing": 0.91, "weight_kept_percent": 88, "on_the_dopant_percent": 4.2, "mostly_in_its_shell": "s", "on_the_replaced_atom_when_undoped_percent": 2.6}, "scattering_potential_for_electrons_eV_ang3": 42.0}, "TASK, a meta-GGA made for band gaps": {"k_mesh": "6×6×6, shifted off Γ", "spin": "It was run without spin.", "outcome": "Each dopant gives 1 free electron to the host's conduction band, or 1.2×10²¹ cm⁻³.", "gap_change_eV": -0.056, "conduction_edge": {"shift_eV": -0.17, "weight_kept_percent": 98, "on_the_dopant_percent": 3.0}, "valence_edge": {"shift_eV": -0.114, "weight_kept_percent": 98, "on_the_dopant_percent": 3.1}, "free_electrons": {"with_the_dopant": {"fermi_level_above_the_conduction_edge_eV": 0.871, "fermi_level_above_the_valence_edge_eV": 2.629, "absorption_edge's_rise_eV": 0.903, "optical_mass_in_electron_masses": 0.307, "unscreened_plasma_energy_eV": 2.35}, "undoped_in_a_uniform_background": {"gap_change_eV": -0.042, "fermi_level_above_the_conduction_edge_eV": 0.865, "absorption_edge's_rise_eV": 0.912, "optical_mass_in_electron_masses": 0.307, "unscreened_plasma_energy_eV": 2.35}, "undoped_with_rigid_bands": {"fermi_level_above_the_conduction_edge_eV": 0.859, "absorption_edge's_rise_eV": 0.947, "optical_mass_in_electron_masses": 0.309, "unscreened_plasma_energy_eV": 2.34, "states_at_the_fermi_level_per_eV_cm3": 6e+21}}, "band_at_the_fermi_surface": {"slope_over_the_undoped_band's": 1.01, "at_each_pair_of_k_points": [1.15, 0.99, 0.99, 0.99], "with_only_the_seven_nearest_put_down_to_the_array": 0.98, "with_the_array's_own_slowing": 0.89, "weight_kept_percent": 86, "on_the_dopant_percent": 4.8, "mostly_in_its_shell": "s", "on_the_replaced_atom_when_undoped_percent": 2.9}, "scattering_potential_for_electrons_eV_ang3": 45.0}, "LAK, a meta-GGA made for gaps and bonding": {"k_mesh": "6×6×6, shifted off Γ", "spin": "It was run without spin.", "outcome": "Each dopant gives 1 free electron to the host's conduction band, or 1.2×10²¹ cm⁻³.", "gap_change_eV": -0.039, "conduction_edge": {"shift_eV": -0.148, "weight_kept_percent": 98, "on_the_dopant_percent": 3.0}, "valence_edge": {"shift_eV": -0.109, "weight_kept_percent": 98, "on_the_dopant_percent": 3.0}, "free_electrons": {"with_the_dopant": {"fermi_level_above_the_conduction_edge_eV": 0.905, "fermi_level_above_the_valence_edge_eV": 2.464, "absorption_edge's_rise_eV": 0.948, "optical_mass_in_electron_masses": 0.321, "unscreened_plasma_energy_eV": 2.29}, "undoped_in_a_uniform_background": {"gap_change_eV": -0.007, "fermi_level_above_the_conduction_edge_eV": 0.907, "absorption_edge's_rise_eV": 0.982, "optical_mass_in_electron_masses": 0.324, "unscreened_plasma_energy_eV": 2.29}, "undoped_with_rigid_bands": {"fermi_level_above_the_conduction_edge_eV": 0.91, "absorption_edge's_rise_eV": 0.993, "optical_mass_in_electron_masses": 0.324, "unscreened_plasma_energy_eV": 2.28, "states_at_the_fermi_level_per_eV_cm3": 8.1e+21}}, "band_at_the_fermi_surface": {"slope_over_the_undoped_band's": 1.01, "at_each_pair_of_k_points": [1.19, 0.98, 0.98, 0.99], "with_only_the_seven_nearest_put_down_to_the_array": 0.97, "with_the_array's_own_slowing": 0.88, "weight_kept_percent": 83, "on_the_dopant_percent": 5.2, "mostly_in_its_shell": "s", "on_the_replaced_atom_when_undoped_percent": 2.6}, "scattering_potential_for_electrons_eV_ang3": 43.0}, "agreement": "The methods agree on the number of free carriers. At the undoped lattice the gap narrows in HSE06, r²SCAN, TASK and LAK. Against the rigid bands', the optical mass changes by no more than 8% in HSE06, r²SCAN, TASK and LAK."}, "run_times": ["PBEsol relaxation of a doped cell in VASP, 6 runs (64 atoms): 218 to 439 s each on 8 vCPUs (AMD EPYC).", "r²SCAN relaxation of a doped cell in VASP, 2 runs (64 atoms): 758 to 3,567 s each on 32 vCPUs (AMD EPYC).", "r²SCAN relaxation of a doped cell in VASP (32 atoms): 539 s on 8 vCPUs (AMD EPYC).", "r²SCAN bands of the doped cell in VASP (32 atoms): 607 s on 16 vCPUs (AMD EPYC).", "r²SCAN stress of the doped cell in VASP (32 atoms): 927 s on 16 vCPUs (AMD EPYC).", "r²SCAN stress of the undoped cell in VASP (32 atoms): 750 s on 16 vCPUs (AMD EPYC).", "r²SCAN bands of the undoped cell in VASP (32 atoms): 580 s on 16 vCPUs (Intel Xeon).", "r²SCAN bands of the undoped cell with carriers in a uniform background in VASP (32 atoms): 570 s on 16 vCPUs (AMD EPYC).", "TASK bands of the doped cell in VASP (32 atoms): 917 s on 16 vCPUs (AMD EPYC).", "TASK bands of the undoped cell in VASP (32 atoms): 611 s on 16 vCPUs (AMD EPYC).", "TASK bands of the undoped cell with carriers in a uniform background in VASP (32 atoms): 572 s on 16 vCPUs (AMD EPYC).", "LAK bands of the doped cell in VASP (32 atoms): 982 s on 16 vCPUs (AMD EPYC).", "LAK bands of the undoped cell in VASP (32 atoms): 669 s on 16 vCPUs (AMD EPYC).", "LAK bands of the undoped cell with carriers in a uniform background in VASP (32 atoms): 654 s on 16 vCPUs (AMD EPYC).", "HSE06 bands of the doped cell in VASP (32 atoms): 1,322 s on 32 vCPUs (AMD EPYC).", "HSE06 bands of the undoped cell in VASP (32 atoms): 1,481 s on 32 vCPUs (AMD EPYC).", "HSE06 bands of the undoped cell with carriers in a uniform background in VASP (32 atoms): 1,488 s on 32 vCPUs (AMD EPYC)."]}